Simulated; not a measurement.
{"formula": "ScAu2In2", "space_group": "Pmmn", "property": "Mössbauer parameters", "of": {"nucleus": "197Au"}, "method": {"name": "r²SCAN", "program": "dft", "known_error": "Those of linear gold(I) were 11 to 38% too small, and those of square-planar gold(III) up to 1.9 mm/s off, most of all where the measured one is near zero."}, "notes": ["Spin–orbit coupling is left out, which can move the gradients at and beside Au and In. In our tests it moved some heavy elements' by next to nothing, and Bi's in Bi₂Se₃ by over half.", "The line was fitted to shifts from −1.47 to +2.45 mm/s, so one outside that range may be further off."], "structure": {"origin_choice": 2, "cell": {"a": 4.762, "b": 4.781, "c": 9.521}, "sites": [["Sc", "2a", 0.25, 0.25, 0.171], ["Au", "2b", 0.25, 0.75, 0.0147], ["Au", "2b", 0.25, 0.75, 0.6656], ["In", "2a", 0.25, 0.25, 0.5014], ["In", "2a", 0.25, 0.25, 0.827]], "relaxed_in": "r²SCAN", "starting_structure": "a calculated one from the Alexandria database"}, "values": {"sites": {"Au1": {"isomer_shift_mm_per_s": null, "quadrupole_splitting_mm_per_s": 1.29, "Vzz_1e21_V_per_m2": 11.3, "asymmetry": 0.69, "Vzz_axis": "along b"}, "Au2": {"isomer_shift_mm_per_s": null, "quadrupole_splitting_mm_per_s": -0.8, "Vzz_1e21_V_per_m2": -7.01, "asymmetry": 0.66, "Vzz_axis": "along b"}}}, "ground_state": {"method": "r²SCAN", "program": "dft", "energy_above_hull_meV_per_atom": 31, "magnetic_order": "none"}, "notes_on_the_results": {"notes": ["The parameters are for atoms at rest. Velocities are for the γ ray of 77.3 keV. The splitting has the sign of eQVzz, for the ground level's tabulated quadrupole moment Q of +547 mb (Stone, IAEA, INDC(NDS)-0833, 2021). A site's number counts its element's sites in the structure's order.", "At Au1 the isomer shift comes out as +4.57 mm/s.", "At Au2 the isomer shift comes out as +4.31 mm/s.", "By Löwdin's projections in the DFT code, Au1's d orbitals hold 9.62 electrons, and dxy + dx²−y² − (dxz + dyz)/2 − dz² is 0.00, with z along the axis of Vzz; Au2's d orbitals hold 9.59 electrons, and dxy + dx²−y² − (dxz + dyz)/2 − dz² is +0.01, with z along the axis of Vzz. These counts move charge from anions to cations, so they compare only between sites with like neighbours, and to about 0.03 electron. A positive imbalance makes Vzz more positive, but uneven p orbitals, which aren't counted, often outweigh it.", "The isomer shift is against a source in Pt, from the density at the nucleus by a straight line that is fitted to the measured shifts of 12 sites. It misses those by nearly a fifth of their range, so the shift isn't given as a value."]}, "run_times": {"this_property": ["r²SCAN single point with electric field gradients (10 atoms, 1,728 k-points): 3.3 min on 4 vCPUs (Intel Xeon).", "r²SCAN single point with electric field gradients on a coarser k-mesh as a check (10 atoms, 900 k-points): 83 s on 4 vCPUs (Intel Xeon).", "r²SCAN single point (10 atoms, 448 k-points): 41 s on 4 vCPUs (AMD EPYC).", "Together these used 21 vCPU-minutes."]}}